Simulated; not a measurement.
{"formula": "Mg2MnHfO6", "space_group": "R3", "property": "Bader charges", "method": {"name": "r²SCAN+U (U = 1.7 eV on Mn), with Bader's analysis of the density", "program": "our DFT code", "known_error": "In our tests on over 100 crystals, our DFT code's and VASP's mean charges of an element differed by 0.01 e in the median, and by about 0.3 e at most, in perchlorates, where our DFT code's match a calculation with all the electrons."}, "notes": ["A Bader charge is not an oxidation state: in a salt it's usually smaller, and in an alloy it also counts how the atoms share the space.", "Our own script averages the atoms' charges, and gives any maximum of the density on a bond between two like atoms of a non-metal or metalloid to those atoms.", "The values leave out spin–orbit coupling.", "The remaining notes are on the crystal's structure and ground state.", "In our tests on oxides, the gap in r²SCAN with a U missed measured ones by 0.5 eV on average, and was about as often too wide as too narrow.", "r²SCAN+U can choose the wrong magnetic order, or give one to a crystal that really has none."], "values": {"mean_charges_e": {"Mg": 1.76, "Mn": 2.04, "Hf": 2.68, "O": -1.37}, "mean_basin_volumes_Å3": {"Mg": 4.7, "Mn": 6.8, "Hf": 9.9, "O": 13.0}}, "structure": {"cell": {"a": 5.121, "c": 13.762}, "sites": [["Mg", "3a", 0, 0, 0], ["Mg", "3a", 0, 0, 0.4936], ["Mn", "3a", 0, 0, 0.7015], ["Hf", "3a", 0, 0, 0.2088], ["O", "9b", 0.0386, 0.337, 0.7715], ["O", "9b", 0.0479, 0.6784, 0.2772]], "relaxed_in": "r²SCAN+U (U = 1.7 eV on Mn)", "starting_structure": "a calculated one from the Alexandria database"}, "ground_state": {"method": "r²SCAN+U", "program": "our DFT code", "energy_above_hull_meV_per_atom": 83, "magnetic_order": "ferromagnetic"}, "run_times": {"this_property": ["Our DFT code, r²SCAN+U single point with Bader charges (10 atoms, 8×8×8 k-mesh, spin-polarised): 31 s on 16 vCPUs (AMD EPYC)."]}}